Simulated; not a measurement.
{"formula": "LaCuSe2", "space_group": "P2_1/c", "property": "point defect", "of": {"defect": "interstitial H"}, "method": {"name": "DD-RSH-CAM supercell at one k-point, with the atoms held where r²SCAN left them after a search in PBEsol, and corrected for its size", "program": "VASP 6.6.1, with our DFT code for the band gap and the permittivities, our DFT code for the step to the valence-band top, and pydefect 0.10.1 for the correction", "known_error": "Hydrogen's levels were 0.13 eV from measured ones on average in eight semiconductors. Any check of this hybrid's levels against measurement, here or in the notes, used r²SCAN's step from the supercell's highest filled level to the valence-band top. None was repeated with the hybrid's own step, which is used here. That step is calculated in our DFT code, and is taken to be the same in VASP."}, "notes": ["Charges from +1 to −1 were calculated, in a supercell of 48 atoms whose images lie 10.2 Å apart. There, at one mean-value k-point, away from Γ, VASP relaxed 13 defect structures with PBEsol, and then, with r²SCAN, the best at each charge that the defect held. A relaxation stops, often at its first step in the second functional, once it is predicted to gain under 4 meV more in the first or 8 meV in the second, and that gain is counted. One that runs out of steps may have up to 50 meV left. The size correction (after Kumagai and Oba) uses a static permittivity of 17 to 21 by axis.", "Only its likeliest places were calculated, so a lower one may have been missed. Only the nearest neighbours are listed, so longer bonds may be left out.", "The remaining notes are on the crystal's structure and ground state.", "r²SCAN puts Cu's and Ag's filled d levels too high, so such a compound's gap is typically 0.6 to 1.1 eV too narrow, and can close."], "caution": "Some of these results are doubtful; see the notes after them.", "structure": {"cell": {"a": 6.853, "b": 7.596, "c": 7.24, "beta": 97.26}, "sites": [["La", "4e", 0.191, 0.0503, 0.2999], ["Cu", "4e", 0.4314, 0.6571, 0.452], ["Se", "4e", 0.0901, 0.7249, 0.4985], ["Se", "4e", 0.4088, 0.1144, 0.7229]], "relaxed_in": "r²SCAN", "starting_structure": "a measured one from the Crystallography Open Database"}, "values": {"host_band_gap_eV": 1.91, "stable_charges": [1, -1], "transition_levels": [{"charges": "+1/-1", "above_valence_band_eV": 1.03, "below_conduction_band_eV": 0.88}]}, "ground_state": {"method": "r²SCAN", "program": "our DFT code", "energy_above_hull_meV_per_atom": 0, "magnetic_order": "none"}, "notes_on_the_results": {"notes": ["VASP then ran DD-RSH-CAM on four of the defect's structures and on the perfect cell, with the atoms held. Those are the states that were stable in r²SCAN or might become so, and the hybrid hasn't tested any other charge. The valence-band top is the perfect cell's highest level, moved by DD-RSH-CAM's own step from its k-point to the true top, and the gap of 1.9 eV is DD-RSH-CAM's by our DFT code. The step from the perfect cell's highest filled level to the valence-band top is 0.36 eV, by two DD-RSH-CAM runs in our DFT code on r²SCAN's structures: the perfect supercell at its one k-point, and the crystal's own cell on a k-mesh. Having only one k-point shifts that level, usually downwards through the exact exchange, and counting the step from it cancels that error. DD-RSH-CAM's share of exact exchange falls from 100% at short range to 11% at long range, which is the inverse of the crystal's electronic permittivity, and is half way between at 0.4 Å. In our tests DD-RSH-CAM gives Cu₂O its measured gap, but makes those of CuCl, CuBr and CuI 0.5 to 0.8 eV too wide.", "As the Fermi level rises through the gap, the defect's charge goes from +1 to −1. (+1/−1) lies 1.03 eV above the valence-band top and 0.88 eV below the conduction-band bottom. It takes more than one electron at once (negative U), and there the charge 0 lies 0.30 eV higher.", "Counting from the valence-band top, the study from r²SCAN's energies, in HSE06's gap of 1.7 eV, has (+1/0) at 0.61 eV; (0/−1) at 0.75 eV. That puts (+1/0) 1.12 eV and (0/−1) 0.98 eV below HSE06's conduction-band bottom.", "At a charge of +1, it has 1 Se at 1.54 Å. At a charge of −1, it has 2 Cu at 1.61 to 1.69 Å and 1 La at 2.33 Å.", "Much of the conduction-band bottom lies on La, whose 4f levels r²SCAN misplaces, so the defect's levels are less sure than usual."]}, "run_times": {"this_property": ["Our DFT code, r²SCAN DFPT permittivity and Born charges with their ground state (16 atoms, 60 k-points, further k-points of its own for the field's response): 2.5 min on 16 vCPUs (AMD EPYC).", "Our DFT code, RPA@r²SCAN dielectric matrix at one q-point with its ground state (16 atoms, 2 k-points, 1,560 empty bands, 150 eV screening cutoff): 59 s on 16 vCPUs (AMD EPYC).", "Our DFT code, DD-RSH-CAM single point (16 atoms, 40 k-points): 8.6 min on 16 vCPUs (AMD EPYC).", "Our DFT code, DD-RSH-CAM's screened stand-in single point with band energies (16 atoms, 40 k-points, bands at 1 k-point): 7.4 min on 16 vCPUs (AMD EPYC).", "Our DFT code, r²SCAN single point (16 atoms, 36 k-points): 19 s on 4 vCPUs (AMD EPYC).", "Our DFT code, HSE06 single point with band energies (16 atoms, 40 k-points, bands at 1 k-point): 4.7 min on 16 vCPUs (AMD EPYC).", "Our DFT code, r²SCAN single point with band energies (16 atoms, 60 k-points, bands at 4 k-points): 26 s on 4 vCPUs (AMD EPYC).", "Our DFT code, r²SCAN DFPT Γ-point phonons, permittivity and Born charges with their ground state (16 atoms, 60 k-points, further k-points of its own for the field's response): 4.2 min on 16 vCPUs (AMD EPYC).", "pydefect, finite-size charge corrections, 23 runs: 1 to 4 s each on 4 vCPUs, summing to 55 s.", "Our DFT code, DD-RSH-CAM single point of the perfect supercell for the step to the valence-band top (48 atoms, 1 k-point): 36 s on 16 vCPUs (Intel Xeon).", "Our DFT code, DD-RSH-CAM single point with band edges for the step to the valence-band top (16 atoms, 64 k-points): 76 s on 16 vCPUs (Intel Xeon).", "Its runs, timed or not, include those on the perfect crystal, and the semilocal search for the defect's structures."]}}